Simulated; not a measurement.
{"formula": "La3Ru8B6", "space_group": "Fmmm", "property": "orbital make-up of the electronic states", "method": {"name": "r²SCAN, with Löwdin's projections of the states", "program": "our DFT code", "known_error": "In our tests on 61 crystals, our DFT code and VASP agreed within 0.05 eV on a centre and 1 point on a share nine times in ten, but another choice of orbitals often changes a share by 10 to 60% of itself, and typically moves a centre by 0.1 eV, or by 0.3 for an early metal's d and 0.7 for a metal's p."}, "notes": ["Our DFT code projects the states on free atoms' orbitals, made orthogonal by Löwdin's method, and our own script averages over energy, so counts and shares are approximate.", "A shell's centre is the mean energy of the middle 80% of its filled states, over all its element's atoms, and its marks are the means around their 10% and 90% points. Its count includes its share of the bonds, so a formally empty shell has one too.", "Energies are from the Fermi level, and states are counted down to −12 eV, or −17 for La 5d and B 2p. A shell may have gaps between its marks, so its centre is a mean and needn't be a level. Weight in a distant band can pull a mark far out, and the centre too.", "Densities of states are of both spins, and are converged to about 5%, except beside narrow peaks and in dips. Those at the Fermi level are averaged over about 0.1 eV, so beside a steep edge they take in its tail.", "The rest of the states lies in shells that aren't named, such as most elements' outer s, or in no orbital, as between the atoms. Most metals' empty p shells aren't projected on, so their neighbours' counts and shares take in part of that weight.", "The d shell of La is wide enough to take in part of the neighbours' states, so its weight in the filled states and at the Fermi level can be too high.", "The f shell of La is empty in the free atom, so its count is mixed in from other states, and its weight in the filled states and at the Fermi level depends much on the projection."], "structure": {"cell": {"a": 5.56, "b": 9.779, "c": 17.546}, "sites": [["La", "4a", 0, 0, 0], ["La", "8i", 0, 0, 0.181], ["Ru", "8f", 0.25, 0.25, 0.25], ["Ru", "8i", 0, 0, 0.4135], ["Ru", "16j", 0.25, 0.25, 0.0859], ["B", "8h", 0, 0.3302, 0], ["B", "16m", 0, 0.1647, 0.329]], "relaxed_in": "r²SCAN", "starting_structure": "a calculated one from the Materials Project"}, "values": {"filled_shells": {"La 5d": {"electrons_per_atom": 2.0, "centre_eV": -2.64, "lower_mark_eV": -6.9, "upper_mark_eV": -0.6}, "La 4f": {"electrons_per_atom": 0.2, "centre_eV": -1.6, "lower_mark_eV": -4.3, "upper_mark_eV": -0.3}, "Ru 4d": {"electrons_per_atom": 7.2, "centre_eV": -2.38, "lower_mark_eV": -5.4, "upper_mark_eV": -0.4}, "B 2p": {"electrons_per_atom": 2.3, "centre_eV": -3.46, "lower_mark_eV": -5.7, "upper_mark_eV": -1.1}}, "states_at_the_fermi_level_per_eV_per_atom": 0.7, "mean_states_per_eV_per_atom_in_ranges_from_the_fermi_level": {"−1.5 to 0 eV": 1.05, "−0.3 to 0 eV": 0.85, "0 to 0.3 eV": 0.51, "0 to 1.5 eV": 0.34}, "shares_at_the_fermi_level_percent": {"Ru 4d": 76, "B 2p": 11, "La 5d": 7, "La 4f": 2, "the rest": 5}, "states_at_the_fermi_level_per_eV_per_atom_of_its_element": {"La 5d": 0.28, "La 4f": 0.089, "Ru 4d": 1.12, "B 2p": 0.21}}, "ground_state": {"method": "r²SCAN", "program": "our DFT code", "energy_above_hull_meV_per_atom": 42, "magnetic_order": "none"}, "notes_on_the_results": {"notes": ["Within 1.5 eV of the Fermi level the density of states, per eV and atom and averaged over about 0.1 eV, is highest (1.26) at −0.95 eV. Within 1.5 eV of the Fermi level it is lowest (0.15) at +1.25 eV."]}, "run_times": {"this_property": ["Our DFT code, r²SCAN single point with density of states (17 atoms, 8×8×8 k-mesh, 14×14×14 k-mesh for the density of states): 72 s on 16 vCPUs (AMD EPYC)."]}}